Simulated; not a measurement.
{"formula": "Pd8SbSe2", "space_group": "C2/m", "property": "orbital make-up of the electronic states", "method": {"name": "r²SCAN, with Löwdin's projections of the states", "program": "our DFT code", "known_error": "In our tests on 61 crystals, our DFT code and VASP agreed within 0.05 eV on a centre and 1 point on a share nine times in ten, but another choice of orbitals often changes a share by 10 to 60% of itself, and typically moves a centre by 0.1 eV, or by 0.3 for an early metal's d and 0.7 for a metal's p."}, "notes": ["Our DFT code projects the states on free atoms' orbitals, made orthogonal by Löwdin's method, and our own script averages over energy, so counts and shares are approximate.", "A shell's centre is the mean energy of the middle 80% of its filled states, over all its element's atoms, and its marks are the means around their 10% and 90% points. Its count includes its share of the bonds, so a formally empty shell has one too.", "Energies are from the Fermi level, and states are counted down to −12 eV, or −17 for Sb 5s, Sb 5p and Se 4p. A shell may have gaps between its marks, so its centre is a mean and needn't be a level. Weight in a distant band can pull a mark far out, and the centre too.", "Densities of states are of both spins, and are converged to about 5%, except beside narrow peaks and in dips. Those at the Fermi level are averaged over about 0.1 eV, so beside a steep edge they take in its tail.", "The rest of the states lies in shells that aren't named, such as most elements' outer s, or in no orbital, as between the atoms. Most metals' empty p shells aren't projected on, so their neighbours' counts and shares take in part of that weight.", "These states are calculated without spin–orbit coupling, which would split Sb 5p and Se 4p."], "structure": {"cell": {"a": 14.956, "b": 4.078, "c": 6.249, "beta": 109.43}, "sites": [["Pd", "4i", 0.0908, 0, 0.46], ["Pd", "4i", 0.1808, 0, 0.9434], ["Pd", "4i", 0.3635, 0, 0.7966], ["Pd", "4i", 0.4593, 0, 0.2615], ["Sb", "2a", 0, 0, 0], ["Se", "4i", 0.3092, 0, 0.3437]], "relaxed_in": "r²SCAN", "starting_structure": "a calculated one from the Alexandria database"}, "values": {"filled_shells": {"Pd 4d": {"electrons_per_atom": 9.3, "centre_eV": -2.82, "lower_mark_eV": -5.1, "upper_mark_eV": -1.1}, "Sb 5s": {"electrons_per_atom": 1.6, "centre_eV": -10.28, "lower_mark_eV": -11.4, "upper_mark_eV": -2.0}, "Sb 5p": {"electrons_per_atom": 3.0, "centre_eV": -5.02, "lower_mark_eV": -6.5, "upper_mark_eV": -1.6}, "Se 4p": {"electrons_per_atom": 4.2, "centre_eV": -4.91, "lower_mark_eV": -6.6, "upper_mark_eV": -1.0}}, "states_at_the_fermi_level_per_eV_per_atom": 0.44, "mean_states_per_eV_per_atom_in_ranges_from_the_fermi_level": {"−1.5 to 0 eV": 0.94, "−0.3 to 0 eV": 0.45, "0 to 0.3 eV": 0.53, "0 to 1.5 eV": 0.41}, "shares_at_the_fermi_level_percent": {"Pd 4d": 56, "Se 4p": 20, "Sb 5p": 7, "Sb 5s": 2, "the rest": 14}, "states_at_the_fermi_level_per_eV_per_atom_of_its_element": {"Pd 4d": 0.34, "Sb 5s": 0.098, "Sb 5p": 0.34, "Se 4p": 0.48}}, "ground_state": {"method": "r²SCAN", "program": "our DFT code", "energy_above_hull_meV_per_atom": 59, "magnetic_order": "none"}, "notes_on_the_results": {"notes": ["Within 1.5 eV of the Fermi level the density of states, per eV and atom and averaged over about 0.1 eV, is highest (1.68) at the lower end of that range. Within 1.5 eV of the Fermi level it is lowest (0.091) at the upper end of that range."]}, "run_times": {"this_property": ["Our DFT code, r²SCAN single point with density of states (11 atoms, 486 k-points, 3,179-point k-mesh for the density of states): 2.1 min on 16 vCPUs (Intel Xeon)."]}}